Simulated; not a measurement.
{"formula": "K3B6O10Br", "space_group": "R3m", "property": "relaxed structure and ground state", "method": {"name": "SCAN", "program": "VASP 6.6.1", "in_general": "The crystal is relaxed with density functional theory in VASP, a plane-wave PAW code, using SCAN, a meta-GGA functional, with spin. DFT starts from a learned potential's guess (PET-MAD or PET-OMat) where that lies near the starting structure, and from the starting structure too where the guess goes far. A few collinear magnetic orders are tried wherever a moment survives, and the relaxation keeps the starting symmetry unless such an order lowers it. All this is at 0 K, for perfectly ordered crystals, without zero-point energy, spin–orbit coupling, a Hubbard U or long-range dispersion forces. VASP gives the energies, forces and stresses, and our own optimiser moves the atoms and the cell, with the stress corrected for the finite cutoff."}, "values": {"volume_Å3_per_atom": 12.98, "density_g_per_cm3": 2.7, "formation_energy_eV_per_atom": -2.564, "band_gap_eV": 5.9, "least_direct_gap_eV": 5.9, "magnetic_order": "none"}, "structure": {"cell": {"a": 10.086, "c": 8.84}, "sites": [["K", "9b", 0.153, 0.847, 0], ["B", "9b", 0.15, 0.85, 0.5546], ["B", "9b", 0.246, 0.754, 0.3367], ["O", "3a", 0, 0, 0.6632], ["O", "9b", 0.2221, 0.7779, 0.4936], ["O", "18c", 0.1, 0.4324, 0.258], ["Br", "3a", 0, 0, 0.2194]], "relaxed_in": "SCAN", "starting_structure": "a measured one from the Crystallography Open Database", "before_relaxation": {"space_group": "R3m", "cell": {"a": 10.125, "c": 8.869}, "sites": [["K", "9b", 0.1531, 0.8469, 0], ["B", "9b", 0.1499, 0.8501, 0.5553], ["B", "9b", 0.2463, 0.7537, 0.3378], ["O", "3a", 0, 0, 0.6652], ["O", "9b", 0.2218, 0.7782, 0.4939], ["O", "18c", 0.1006, 0.4331, 0.2584], ["Br", "3a", 0, 0, 0.2214]]}}, "measured": ["Measured at an unlisted temperature: a = 10.125 Å and c = 8.869 Å (Xia et al., Journal of Applied Crystallography, 2016; COD 2300613). The relaxed volume is 1.1% smaller. In the measured cell, the relaxed fractional coordinates put every atom within 0.02 Å of its measured place."], "notes_on_the_results": {"notes": ["Relaxed K₃B₆O₁₀Br: space group R3m, 20 atoms in the primitive cell, 12.98 Å³ per atom, 2.70 g/cm³", "Neighbours: K has 6 O (2 at 2.78, 2 at 2.79 and 2 at 2.84 Å) and 2 Br at 3.30 and 3.31 Å. B1 has 3 O (2 at 1.36 and 1 at 1.37 Å). B2 has 4 O (1 at 1.45, 2 at 1.46 and 1 at 1.53 Å). O1 has 3 B at 1.53 Å. O2 and O3 have 2 B at 1.36 to 1.46 Å (125 to 130° apart) and 2 K at 2.78 to 2.84 Å. Br has 6 K (3 at 3.30 and 3 at 3.31 Å). The shortest K–B distance is 3.13 Å.", "Formation energy: −2.564 eV per atom, from bcc K (space group Im-3m), α-rhombohedral B (space group R-3m), O₂ molecules and solid Br₂ (space group Cmce).", "Magnetism: no moments survive from a start with parallel spins.", "Band gap (SCAN): 5.90 eV, direct, at Γ."]}, "run_times": {"this_calculation": ["VASP, SCAN single point, 2 runs (20 atoms): 4.2 min (100 k-points) and 4.3 min (3×3×3 k-mesh, spin-polarised, light settings) on 4 vCPUs (AMD EPYC).", "The learned potential PET-OMat, finite-difference Hessian to precondition DFT's relaxation (20 atoms): 11 s on 4 vCPUs (AMD EPYC).", "VASP, SCAN relaxation (20 atoms, 3×3×3 k-mesh, 5 steps): 7.5 min on 4 vCPUs (AMD EPYC).", "VASP, SCAN single point with band energies (20 atoms, 54 k-points, bands at 47 k-points): 13 min on 4 vCPUs (AMD EPYC).", "Together these used 1.9 vCPU-hours."]}}